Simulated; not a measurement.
{"formula": "Bi2NiMnO6", "space_group": "C2/c", "property": "orbital make-up of the electronic states", "method": {"name": "r²SCAN+U (U = 2.4 eV on Ni and 1.7 eV on Mn), with Löwdin's projections of the states", "program": "our DFT code", "known_error": "In our tests on eleven compounds of Cr to Ni, VASP's U, which acts on other orbitals than our DFT code's, gave the d states 1 to 9 points more of the valence edge, in one made the lowest empty state another band's, and moved the d states' centre up by up to 0.4 eV and the anion's p down by up to 0.6 in the five where those were compared, while another choice of orbitals often changes a share by 10 to 60% of itself."}, "notes": ["Our DFT code projects the states on free atoms' orbitals, made orthogonal by Löwdin's method, and our own script averages over energy, so counts and shares are approximate.", "A shell's centre is the mean energy of the middle 80% of its filled states, over all its element's atoms, and its marks are the means around their 10% and 90% points. Its count includes its share of the bonds, so a formally empty shell has one too.", "What a shell has below the lowest energy that is counted, as in the 2s bands of N, O and F, is left out, so its count can be short.", "Energies are from the valence-band top, and states are counted down to −12 eV, or −17 for Bi 6s. A shell may have gaps between its marks, so its centre is a mean and needn't be a level. Weight in a distant band can pull a mark far out, and the centre too.", "The U lowers the filled states of the shell that it acts on and raises the empty ones, so these figures depend on its size.", "The shares of the highest filled and the lowest empty state are means over any states that are degenerate with them. Those within 0.3 eV can differ, since a flatter band nearby can outweigh that state.", "The rest of the states lies in shells that aren't named, such as most elements' outer s, or in no orbital, as between the atoms. Most metals' empty p shells aren't projected on, so their neighbours' counts and shares take in part of that weight.", "These states are calculated without spin–orbit coupling, which would split Bi 6p.", "The remaining notes are on the crystal's structure and ground state.", "In our tests on oxides, the gap in r²SCAN with a U missed measured ones by 0.5 eV on average, and was about as often too wide as too narrow.", "r²SCAN+U can choose the wrong magnetic order, or give one to a crystal that really has none."], "caution": "The crystal's structure or ground state is in some doubt; see the notes after the results.", "structure": {"cell": {"a": 9.479, "b": 5.432, "c": 9.583, "beta": 107.8}, "sites": [["Bi", "8f", 0.1324, 0.2206, 0.6248], ["Ni", "4e", 0, 0.2379, 0.25], ["Mn", "4c", 0.25, 0.25, 0], ["O", "8f", 0.0912, 0.1938, 0.0819], ["O", "8f", 0.1512, 0.0382, 0.8426], ["O", "8f", 0.1604, 0.4648, 0.3862]], "relaxed_in": "r²SCAN+U (U = 2.4 eV on Ni and 1.7 eV on Mn)", "starting_structure": "a calculated one from the Materials Project"}, "values": {"filled_shells": {"Bi 6s": {"electrons_per_atom": 1.8, "centre_eV": -8.42, "lower_mark_eV": -10.1, "upper_mark_eV": -1.1}, "Bi 6p": {"electrons_per_atom": 1.3, "centre_eV": -3.82, "lower_mark_eV": -5.9, "upper_mark_eV": -1.4}, "Ni 3d": {"electrons_per_atom": 8.2, "centre_eV": -3.15, "lower_mark_eV": -5.6, "upper_mark_eV": -1.2}, "Mn 3d": {"electrons_per_atom": 4.8, "centre_eV": -4.17, "lower_mark_eV": -6.1, "upper_mark_eV": -1.6}, "O 2p": {"electrons_per_atom": 5.0, "centre_eV": -2.98, "lower_mark_eV": -5.8, "upper_mark_eV": -0.8}}, "shares_within_0.3_eV_of_the_valence_band_top_percent": {"O 2p": 73, "Bi 6s": 12, "Ni 3d": 6, "Mn 3d": 4, "Bi 6p": 3, "the rest": 2}, "shares_within_0.3_eV_of_the_conduction_band_bottom_percent": {"Mn 3d": 48, "O 2p": 30, "Bi 6p": 6, "Ni 3d": 1, "the rest": 15}, "shares_of_the_highest_filled_state_percent": {"O 2p": 69, "Bi 6s": 14, "Mn 3d": 9, "Ni 3d": 4, "Bi 6p": 3, "the rest": 2}, "shares_of_the_lowest_empty_state_percent": {"Mn 3d": 50, "O 2p": 23, "Bi 6p": 9, "Ni 3d": 1, "the rest": 18}, "other_spins_edge_below_the_valence_band_top_eV": 0.08, "other_spins_edge_above_the_conduction_band_bottom_eV": 1.2, "top_and_bottom_have_opposite_spins": false}, "ground_state": {"method": "r²SCAN+U", "program": "our DFT code", "energy_above_hull_meV_per_atom": 15, "magnetic_order": "ferromagnetic"}, "notes_on_the_results": {"notes": ["The remaining notes are on the crystal's structure and ground state.", "The crystal's relaxation began in space group C2 with 20 atoms in the primitive cell, and ended within 0.03 Å of the higher symmetry of space group C2/c.", "The gap depends on the magnetic order: on the k-points of the final runs in r²SCAN+U, an order with opposed spins at +13.3 meV per Ni or Mn atom has a gap about 0.3 eV wider than the given order's."]}, "run_times": {"this_property": ["Our DFT code, r²SCAN+U single point with density of states (20 atoms, 108 k-points, 864-point k-mesh for the density of states, spin-polarised): 3.3 min on 16 vCPUs (AMD EPYC)."]}}